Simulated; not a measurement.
{"formula": "Pt2ZrIn", "space_group": "Fm-3m", "property": "Bader charges", "method": {"name": "r²SCAN, with Bader's analysis of the density", "program": "our DFT code", "known_error": "In our tests on over 100 crystals, our DFT code's and VASP's mean charges of an element differed by 0.01 e in the median, and by about 0.3 e at most, in perchlorates, where our DFT code's match a calculation with all the electrons."}, "notes": ["A Bader charge is not an oxidation state: in a salt it's usually smaller, and in an alloy it also counts how the atoms share the space.", "Our own script averages the atoms' charges, and gives any maximum of the density on a bond between two like atoms of a non-metal or metalloid to those atoms.", "Electrons between the atoms, as in an electride, count as an atom's unless the density has a maximum there.", "The values leave out spin–orbit coupling."], "values": {"mean_charges_e": {"Pt": -1.27, "Zr": 1.85, "In": 0.69}, "mean_basin_volumes_Å3": {"Pt": 22.0, "Zr": 12.8, "In": 15.6}}, "structure": {"cell": {"a": 6.614}, "sites": [["Pt", "8c", 0.25, 0.25, 0.25], ["Zr", "4a", 0, 0, 0], ["In", "4b", 0.5, 0.5, 0.5]], "relaxed_in": "r²SCAN", "starting_structure": "a calculated one from the Materials Project"}, "ground_state": {"method": "r²SCAN", "program": "our DFT code", "energy_above_hull_meV_per_atom": 58, "magnetic_order": "none"}, "run_times": {"this_property": ["Our DFT code, r²SCAN single point with Bader charges (4 atoms, 14×14×14 k-mesh): 9 s on 4 vCPUs (AMD EPYC)."]}}